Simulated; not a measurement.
{"material": "amorphous Hf₀.₉Si₀.₁O₂ on monolayer WSe₂", "family": "amorphous insulators on monolayer channels", "design": {"channel": "WSe2", "host": "Hf", "guest": "Si", "share": 0.1, "nitrogen": 0}, "what": "one cell of amorphous Hf₀.₉Si₀.₁O₂", "formula": "Hf30O66Si3", "method": "Quenched from the melt with the learned potential PET-MAD, which also gave the vibrations, and relaxed with its cell in r²SCAN (our DFT code). The gap with vibrations is from one snapshot, so its difference from the gap at rest is noisy. A gap is at Γ. It passes over one filled level for every 20 anions, and up to as many empty ones that are spread over fewer than ten atoms. The optical permittivity is from r²SCAN in VASP.", "check_against_measurements": {"summary": "This method failed its check, against 20 barriers for holes by photoemission on MoS₂ and WS₂ of one or more layers. A change of insulator was 1.31 eV off (root mean square), where 0.5 was allowed and predicting no change gives 1.28. The values were 1.0 eV off, and the worst, one each of TiO₂ and ZnO, 2.5 eV. Three changes of channel on silica were 0.95 eV off, against 0.57. Six conduction edges by internal photoemission were from 0.4 eV too low to 1.4 eV too high. These figures are from before hydrogen was tethered to the anions in the melt. The channel's gap, which the barrier for electrons subtracts, is unchecked, as are the density, the permittivity and the bonds.", "properties": {}}, "caveats": ["By our own rule, a cell is partly crystallised if its cations' strongest Bragg peak is over half a perfect crystal's. Glassy ones have 0.15 to 0.4 of it, and some lie between.", "The hybrid's gaps of these glasses can miss those of real films by about 2 eV either way. Silica's is 9.9 eV against a measured 8.9 (Afanas'ev and Stesmans, 2000)."], "quench_ps": 14.4, "partly_crystallised": false, "density_g_cm3": 8.299, "optical_permittivity_zz": 3.872, "gap_ev": {"r2scan": 4.835, "hse06": 5.927, "dielectric_dependent_pbe0": 6.763, "dielectric_dependent_pbe0_with_vibrations": 6.502}, "cations": {"Hf": {"anions_around": 6.333, "median_bond_angstrom": 2.093}, "Si": {"anions_around": 4.0, "median_bond_angstrom": 1.634}}, "largest_force_left_ev_angstrom": 0.038, "structure_from_learned_potential": {"lattice_angstrom": [[10.915, 0.0, 0.0], [0.0, 10.915, 0.0], [0.0, 0.0, 10.915]], "sites_fractional": [["O", 0.4997, 0.9457, 0.5412], ["Hf", 0.0821, 0.3927, 0.5691], ["Hf", 0.0331, 0.0891, 0.3128], ["Hf", 0.8272, 0.2464, 0.6184], ["O", 0.5902, 0.0778, 0.3063], ["O", 0.9793, 0.5313, 0.3031], ["O", 0.3958, 0.8636, 0.3121], ["Hf", 0.8648, 0.8499, 0.1755], ["Hf", 0.1646, 0.3381, 0.0149], ["Si", 0.6403, 0.4106, 0.7963], ["O", 0.6606, 0.1862, 0.0397], ["O", 0.9119, 0.2169, 0.2426], ["Hf", 0.4085, 0.0414, 0.2605], ["Hf", 0.7405, 0.1268, 0.2068], ["O", 0.1479, 0.0551, 0.7047], ["O", 0.83, 0.8841, 0.873], ["O", 0.9757, 0.7331, 0.1026], ["O", 0.9079, 0.3642, 0.4833], ["Hf", 0.6466, 0.6775, 0.6464], ["O", 0.0779, 0.8307, 0.6951], ["Hf", 0.9925, 0.6478, 0.6977], ["Hf", 0.3493, 0.3225, 0.7723], ["O", 0.0876, 0.9678, 0.9014], ["O", 0.3003, 0.8864, 0.7941], ["O", 0.8405, 0.0008, 0.3066], ["O", 0.9448, 0.7752, 0.533], ["O", 0.3855, 0.1607, 0.4239], ["O", 0.9004, 0.6455, 0.873], ["O", 0.1428, 0.7475, 0.3395], ["Hf", 0.85, 0.3951, 0.2761], ["O", 0.0281, 0.9759, 0.4537], ["O", 0.0108, 0.2417, 0.6611], ["Hf", 0.1838, 0.9904, 0.0754], ["O", 0.7183, 0.835, 0.5903], ["O", 0.5361, 0.3105, 0.8389], ["O", 0.1482, 0.1566, 0.0138], ["O", 0.5894, 0.0032, 0.8291], ["Hf", 0.1061, 0.6672, 0.0055], ["O", 0.0583, 0.4893, 0.9925], ["O", 0.8193, 0.6027, 0.6176], ["O", 0.647, 0.2741, 0.5648], ["O", 0.5406, 0.4736, 0.1323], ["Hf", 0.8781, 0.6224, 0.4373], ["O", 0.2652, 0.944, 0.514], ["O", 0.1549, 0.6683, 0.827], ["O", 0.23, 0.6048, 0.1318], ["Hf", 0.0396, 0.1601, 0.8312], ["O", 0.745, 0.7336, 0.0492], ["O", 0.461, 0.3939, 0.3752], ["Hf", 0.8343, 0.9194, 0.4819], ["O", 0.1853, 0.3684, 0.1968], ["O", 0.3627, 0.6303, 0.3186], ["Hf", 0.5155, 0.312, 0.0501], ["O", 0.7798, 0.3592, 0.7746], ["O", 0.4238, 0.6825, 0.96], ["O", 0.1386, 0.2115, 0.4251], ["O", 0.2121, 0.4429, 0.4236], ["O", 0.5413, 0.6986, 0.1799], ["O", 0.5536, 0.6642, 0.4743], ["Hf", 0.7401, 0.0447, 0.9087], ["O", 0.8551, 0.1263, 0.7966], ["O", 0.375, 0.9627, 0.1007], ["O", 0.6677, 0.7019, 0.8395], ["O", 0.8223, 0.7709, 0.3361], ["O", 0.4798, 0.7652, 0.6912], ["Hf", 0.3602, 0.7498, 0.1576], ["Hf", 0.2852, 0.302, 0.3306], ["Hf", 0.333, 0.6762, 0.7734], ["Si", 0.1565, 0.9238, 0.7773], ["O", 0.2759, 0.715, 0.5834], ["Hf", 0.884, 0.4407, 0.9313], ["O", 0.814, 0.0882, 0.5399], ["O", 0.2166, 0.8113, 0.0466], ["Hf", 0.539, 0.557, 0.3164], ["O", 0.0262, 0.9641, 0.1712], ["Hf", 0.2474, 0.1247, 0.5615], ["O", 0.7699, 0.9854, 0.0847], ["Hf", 0.5877, 0.6255, 0.0149], ["O", 0.2544, 0.309, 0.6087], ["O", 0.3466, 0.5014, 0.7553], ["Hf", 0.563, 0.2431, 0.4155], ["O", 0.6716, 0.4751, 0.9312], ["O", 0.4245, 0.2286, 0.189], ["O", 0.0206, 0.4731, 0.7278], ["O", 0.688, 0.2921, 0.2878], ["O", 0.7312, 0.5279, 0.3523], ["O", 0.0537, 0.5845, 0.5268], ["Hf", 0.4161, 0.793, 0.4861], ["O", 0.2183, 0.0815, 0.2476], ["O", 0.8338, 0.4358, 0.1036], ["O", 0.3498, 0.3445, 0.974], ["Hf", 0.4606, 0.9645, 0.7145], ["Hf", 0.1282, 0.8192, 0.5037], ["Hf", 0.1656, 0.572, 0.3038], ["O", 0.1799, 0.2896, 0.8301], ["O", 0.5929, 0.5043, 0.6964], ["O", 0.3836, 0.1329, 0.6968], ["O", 0.9684, 0.2837, 0.9495], ["Si", 0.7929, 0.748, 0.9065]]}, "structure_after_r2scan": {"lattice_angstrom": [[10.849, -0.113, -0.052], [-0.113, 11.191, -0.019], [-0.052, -0.019, 10.705]], "sites_fractional": [["O", 0.5061, 0.9334, 0.5201], ["Hf", 0.077, 0.3919, 0.5752], ["Hf", 0.0273, 0.0885, 0.3116], ["Hf", 0.8271, 0.2374, 0.62], ["O", 0.5865, 0.0828, 0.3089], ["O", 0.9779, 0.5297, 0.3003], ["O", 0.3923, 0.8602, 0.2972], ["Hf", 0.8625, 0.8533, 0.1723], ["Hf", 0.161, 0.3392, 0.0168], ["Si", 0.6442, 0.4143, 0.7935], ["O", 0.6539, 0.1791, 0.0366], ["O", 0.9071, 0.2145, 0.2405], ["Hf", 0.4018, 0.0403, 0.2688], ["Hf", 0.7362, 0.1236, 0.2061], ["O", 0.1425, 0.0543, 0.7078], ["O", 0.8283, 0.887, 0.8776], ["O", 0.9771, 0.7387, 0.1042], ["O", 0.9094, 0.3537, 0.4836], ["Hf", 0.6474, 0.6779, 0.6454], ["O", 0.0785, 0.8319, 0.6969], ["Hf", 0.9945, 0.6499, 0.6943], ["Hf", 0.3514, 0.3243, 0.7732], ["O", 0.0918, 0.9671, 0.9061], ["O", 0.3023, 0.8878, 0.7914], ["O", 0.8366, 0.0005, 0.3094], ["O", 0.9522, 0.7724, 0.5284], ["O", 0.3815, 0.1655, 0.4285], ["O", 0.9033, 0.6554, 0.8711], ["O", 0.1456, 0.745, 0.3449], ["Hf", 0.8506, 0.3896, 0.2725], ["O", 0.0327, 0.9792, 0.4573], ["O", 0.0123, 0.2413, 0.6673], ["Hf", 0.187, 0.9942, 0.0779], ["O", 0.7268, 0.8316, 0.5973], ["O", 0.5381, 0.3191, 0.8416], ["O", 0.1336, 0.1593, 0.0281], ["O", 0.5848, 0.9984, 0.8118], ["Hf", 0.1061, 0.6717, 0.0086], ["O", 0.0653, 0.4948, 0.9912], ["O", 0.8188, 0.6056, 0.6126], ["O", 0.6501, 0.2644, 0.5586], ["O", 0.5449, 0.4699, 0.1276], ["Hf", 0.8777, 0.6246, 0.4301], ["O", 0.2749, 0.9502, 0.5276], ["O", 0.1573, 0.6712, 0.8267], ["O", 0.2253, 0.6049, 0.1379], ["Hf", 0.0383, 0.1562, 0.839], ["O", 0.7459, 0.7336, 0.0507], ["O", 0.4617, 0.3991, 0.3826], ["Hf", 0.8387, 0.9156, 0.4853], ["O", 0.1887, 0.3734, 0.2015], ["O", 0.3663, 0.63, 0.3257], ["Hf", 0.5134, 0.3056, 0.059], ["O", 0.7796, 0.3572, 0.7691], ["O", 0.4241, 0.677, 0.9591], ["O", 0.1339, 0.2141, 0.4218], ["O", 0.2108, 0.4461, 0.434], ["O", 0.5453, 0.6888, 0.1815], ["O", 0.5621, 0.6649, 0.4683], ["Hf", 0.7292, 0.0405, 0.9066], ["O", 0.8513, 0.1267, 0.8047], ["O", 0.3743, 0.0089, 0.0924], ["O", 0.6666, 0.7048, 0.8385], ["O", 0.8217, 0.772, 0.3339], ["O", 0.4781, 0.7635, 0.6813], ["Hf", 0.3616, 0.7339, 0.1583], ["Hf", 0.2847, 0.3092, 0.3409], ["Hf", 0.3337, 0.6737, 0.7695], ["Si", 0.1591, 0.9258, 0.7791], ["O", 0.2725, 0.7153, 0.5784], ["Hf", 0.8917, 0.4446, 0.92], ["O", 0.8207, 0.0795, 0.5471], ["O", 0.2251, 0.8149, 0.0571], ["Hf", 0.545, 0.5512, 0.3157], ["O", 0.0199, 0.9656, 0.1692], ["Hf", 0.2381, 0.1284, 0.5636], ["O", 0.757, 0.9823, 0.0862], ["Hf", 0.591, 0.6218, 0.0121], ["O", 0.2536, 0.3078, 0.6083], ["O", 0.3417, 0.5012, 0.7573], ["Hf", 0.5589, 0.2458, 0.4077], ["O", 0.6867, 0.4861, 0.9233], ["O", 0.4233, 0.2362, 0.2051], ["O", 0.0126, 0.4762, 0.735], ["O", 0.6834, 0.2929, 0.275], ["O", 0.7324, 0.5228, 0.3503], ["O", 0.0483, 0.5769, 0.5258], ["Hf", 0.4191, 0.7801, 0.4742], ["O", 0.2125, 0.0658, 0.2601], ["O", 0.8425, 0.4312, 0.099], ["O", 0.3502, 0.3405, 0.9791], ["Hf", 0.453, 0.9654, 0.6924], ["Hf", 0.1334, 0.8296, 0.5046], ["Hf", 0.1625, 0.5715, 0.315], ["O", 0.1848, 0.2795, 0.8337], ["O", 0.5938, 0.5046, 0.6915], ["O", 0.3835, 0.1339, 0.6925], ["O", 0.9735, 0.2923, 0.9431], ["Si", 0.7941, 0.7517, 0.9061]]}, "run_times": ["r²SCAN and HSE06 on the channel in our DFT code, 2 runs (3 to 12 atoms): 24 to 45 s each on 16 vCPUs (AMD EPYC, Intel Xeon).", "melt, quench and vibrations of the glass with PET-MAD, 6 runs (99 atoms): 1,576 to 2,757 s each on 4 vCPUs (AMD EPYC).", "r²SCAN relaxation of the glass in our DFT code, 6 runs (99 atoms): 158 to 299 s each on 16 vCPUs (AMD EPYC, Intel Xeon).", "levels of the glass in our DFT code, once with HSE06 and twice with dielectric-dependent PBE0, 6 runs (99 atoms): 419 to 753 s each on 16 vCPUs (AMD EPYC, Intel Xeon).", "melt and quench of the film with PET-MAD, 16 runs (132 atoms): 830 to 1,833 s each on 4 vCPUs (AMD EPYC, Intel Xeon).", "relaxation of the sheet on the film with PET-MAD and D3, 16 runs (168 atoms): 453 to 750 s each on 4 vCPUs (AMD EPYC).", "r²SCAN+rVV10 relaxation of the stack in our DFT code, 16 runs (168 atoms): 106 to 596 s each on 16 vCPUs (AMD EPYC, Intel Xeon)."]}